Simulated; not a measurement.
{"formula": "YbBiCl6", "space_group": "C2", "property": "band gap", "method": {"name": "HSE06, without phonons or spin–orbit coupling", "program": "dft", "known_error": "We have no test on such magnets, and in our tests on 44 magnetic insulators of 3d metals HSE06 missed the measured gap by 0.7 eV on average."}, "notes": ["Whether the gap is direct is judged in the zone of the magnetic cell, which is twice as large as the crystal's primitive cell and folds its bands.", "Spin–orbit coupling, which is left out, splits a partly filled f shell, and may change this gap markedly.", "The remaining notes are on the crystal's structure and ground state.", "r²SCAN binds trivalent Yb too weakly, by about 0.6 eV for each Yb atom beyond its usual error, and divalent YbCl₂ by 0.4, in our tests against measurement. It also puts Yb's filled 4f levels too high, which narrows the gap of a compound of divalent Yb or closes it.", "r²SCAN+rVV10 can choose the wrong magnetic order, or give one to a crystal that really has none."], "structure": {"cell": {"a": 6.807, "b": 11.877, "c": 6.325, "beta": 111.14}, "sites": [["Yb", "2a", 0, 0, 0], ["Bi", "2a", 0, 0.6685, 0], ["Cl", "4c", 0.226, 0.8402, 0.2565], ["Cl", "4c", 0.2336, 0.007, 0.7524], ["Cl", "4c", 0.2529, 0.656, 0.7522]], "relaxed_in": "r²SCAN+rVV10", "starting_structure": "a guess, made by putting other elements into another crystal's structure, and relaxing or resizing it with learned potentials"}, "values": {"band_gap_eV": 2.87, "gap_type": "direct", "least_direct_gap_eV": 2.87, "band_gap_with_spin_orbit_eV": null}, "ground_state": {"method": "r²SCAN+rVV10", "program": "dft", "energy_above_hull_meV_per_atom": 14, "band_gap_eV": 0.33, "band_gap_with_spin_orbit_eV": 0.32, "magnetic_order": "antiferromagnetic"}, "notes_on_the_results": {"notes": ["HSE06 with spin–orbit coupling isn't set up here for magnets. The change that the coupling makes in r²SCAN+rVV10 would leave a gap of 2.86 eV, but what it does to this partly filled shell there needn't hold in HSE06."]}, "run_times": {"this_property": ["HSE06 single point with band energies (16 atoms, 18 k-points, bands at 10 k-points, spin-polarised): 41 min on 16 vCPUs (Intel Xeon)."]}}